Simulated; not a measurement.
{"formula": "LiLaAmSbO6", "space_group": "P-1", "property": "Mössbauer parameters", "of": {"nucleus": "121Sb"}, "method": {"name": "r²SCAN", "program": "dft", "known_error": "In our tests its isomer shifts missed 16 measured ones by 0.5 mm/s on average, and its quadrupole couplings missed 83 measured ones of various elements, three of them Sb's, by 10% in the median."}, "notes": ["The parameters are for atoms at rest. Velocities are for the γ ray of 37.13 keV. The coupling is eQVzz, for the ground level's tabulated quadrupole moment Q of −543 mb (Stone, IAEA, INDC(NDS)-0833, 2021). A site's number counts its element's sites in the structure's order.", "The hyperfine field rests on the calculated magnetic order, leaves out its orbital and dipolar parts, and isn't given as a value. At Sb in Pd₂MnSb it was 15% too large (Phys. Rev. C 13, OSTI 7362589).", "The isomer shift is against InSb, from the density at the nucleus by a straight line that is fitted to the measured shifts of 16 sites. In our tests that line put InSb itself at +0.47 mm/s, and not at zero. How well it ranks similar crystals hasn't been tested.", "Spin–orbit coupling is left out, which can move the gradients at and beside Am and Sb. In our tests it moved some heavy elements' by next to nothing, and Bi's in Bi₂Se₃ by over half.", "The gradients are those of the magnetic state, whose order, uneven filling of the orbitals or slight distortion can give a site a gradient or an asymmetry that the structure's symmetry forbids.", "Where the asymmetry is near 1, the signs and Vzz's axis say little.", "The remaining notes are on the crystal's structure and ground state.", "Nearly all the compounds of Am from which the hull is built are copies of like elements' compounds, so a missing competing phase is likelier than usual.", "A partly filled 5f shell has several states in r²SCAN, and a calculation can end in one that is up to 0.1 eV per atom above the lowest, with another gap and another ranking of the magnetic orders. In our tests against measurement, r²SCAN bound trivalent americium too weakly, by about 0.8 eV for each Am atom, and tetravalent by 0.4. So it can make americium divalent where it really isn't.", "The ground state's moments on americium are the spins alone, without the orbital moments that spin–orbit coupling brings. In trivalent americium, the usual kind, the orbital moment cancels the spin, so americium may really have no moment.", "r²SCAN puts the filled 5f levels of americium too high and the empty ones too low, so the real gap may be much wider than r²SCAN's, as it was by 1.5 to 2 eV in our tests of three dioxides.", "The ground state's two gaps alone don't show whether spin–orbit coupling has inverted the bands.", "With spin–orbit coupling a gap in r²SCAN is usually too narrow, unless the bands are inverted, so it needn't be nearer the real one than the gap without.", "r²SCAN can choose the wrong magnetic order, or give one to a crystal that really has none."], "caution": "The crystal's structure or ground state is in some doubt; see the notes after the results.", "structure": {"cell": {"a": 5.58, "b": 5.739, "c": 7.898, "alpha": 89.88, "beta": 89.64, "gamma": 89.15}, "sites": [["Li", "1a", 0, 0, 0], ["Li", "1h", 0.5, 0.5, 0.5], ["La", "2i", 0.0098, 0.4504, 0.7512], ["Am", "2i", 0.4933, 0.9494, 0.7498], ["Sb", "1b", 0, 0, 0.5], ["Sb", "1e", 0.5, 0.5, 0], ["O", "2i", 0.0962, 0.9738, 0.2583], ["O", "2i", 0.1855, 0.7104, 0.5478], ["O", "2i", 0.2068, 0.6878, 0.9579], ["O", "2i", 0.2932, 0.1816, 0.5462], ["O", "2i", 0.3206, 0.2071, 0.9542], ["O", "2i", 0.4164, 0.4681, 0.2429]], "relaxed_in": "r²SCAN", "starting_structure": "a guess, made by putting other elements into another crystal's structure, with its cell estimated from like compounds, by learned potentials and a fit to DFT's volumes"}, "values": {"sites": {"Sb1": {"isomer_shift_mm_per_s": 8.04, "quadrupole_coupling_mm_per_s": 0.64, "Vzz_1e21_V_per_m2": -1.46, "asymmetry": 0.66, "Vzz_axis": "at 22° to its shortest bond (to O)", "contact_hyperfine_field_T": null}, "Sb2": {"isomer_shift_mm_per_s": 8.06, "quadrupole_coupling_mm_per_s": -1.39, "Vzz_1e21_V_per_m2": 3.17, "asymmetry": 0.88, "Vzz_axis": "towards a neighbouring O", "contact_hyperfine_field_T": null}}, "mean_isomer_shift_mm_per_s": 8.05}, "ground_state": {"method": "r²SCAN", "program": "dft", "energy_above_hull_meV_per_atom": 27, "magnetic_order": "ferromagnetic", "kind_of_order_is_decided_in_this_method": false}, "notes_on_the_results": {"notes": ["At Sb1 the calculation gives a contact hyperfine field of +11.3 T, counted as positive along the crystal's net spin moment.", "At Sb2 the calculation gives a contact hyperfine field of +8.3 T, counted as positive along the crystal's net spin moment.", "By Löwdin's projections, Sb1's valence shell holds 0.94 s and 1.81 p electrons, of which the p orbital along the axis of Vzz holds 0.60 electrons, and the two across it 0.60 each on average; Sb2's valence shell holds 0.94 s and 1.81 p electrons, of which the p orbital along the axis of Vzz holds 0.61 electrons, and the two across it 0.60 each on average. These counts move charge from anions to cations, so they compare only between sites with like neighbours, and to about 0.03 electron. In our tests an imbalance of under 0.2 electron followed the gradient poorly. In a few test crystals an s electron was worth about −19 mm/s of shift, and a p electron +1.", "The remaining notes are on the crystal's structure and ground state.", "The magnetic order is undecided, since the lowest states are too close to rank with confidence.", "The gap depends on the order: in r²SCAN and on the same k-points, another state, with opposed spins and no net moment, has a gap that is 0.08 eV wider."]}, "run_times": {"this_property": ["r²SCAN single point with electric field gradients (20 atoms, 160 k-points, spin-polarised): 76 s on 16 vCPUs (Intel Xeon).", "r²SCAN single point (20 atoms, 160 k-points, spin-polarised): 1.8 min on 16 vCPUs (Intel Xeon).", "Together these used 49 vCPU-minutes."]}}